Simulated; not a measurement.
{"formula": "CuV2O6", "space_group": "C2/m", "property": "refractive index and optical absorption", "method": {"name": "r²SCAN by independent particles, moved to HSE06's gap, without excitons, local fields, phonons or spin–orbit coupling", "program": "dft", "known_error": "We have no test on magnets, and in our tests on 54 other crystals with direct gaps over 1.2 eV, it missed the refractive index measured below the gap by 3% on average."}, "notes": ["The onsets share the error of HSE06's gap. In our tests on nine magnetic oxides of copper, HSE06's gap was always wider than the measured one, by 1.4 eV on average.", "The remaining notes are on the crystal's structure and ground state.", "r²SCAN can choose the wrong magnetic order, or give one to a crystal that really has none."], "caution": "Some of these results are doubtful; see the notes after them.", "values": {"refractive_index_at_long_wavelengths": 2.31, "electronic_permittivity": 5.33, "refractive_index_at_589_nm": 2.4, "refractive_index_at_589_nm_by_polarisation": {"along b": 2.29, "nearly perpendicular to the ab plane": 2.36, "at 4° from a": 2.55}, "birefringence_at_long_wavelengths": 0.225, "birefringence_at_589_nm": 0.257, "abbe_number": 19, "onset_of_direct_absorption_at_1_per_μm_eV": 3.49, "onset_above_band_gap_eV": 0.17, "onset_of_direct_absorption_at_10_per_μm_eV": 3.86, "direct_absorption_at_589_nm_per_μm": 0, "efficiency_of_an_ideal_solar_cell_0.5_μm_thick_by_direct_absorption_percent": 1.3}, "structure": {"cell": {"a": 9.199, "b": 3.502, "c": 6.507, "beta": 109.02}, "sites": [["Cu", "2a", 0, 0, 0], ["V", "4i", 0.1986, 0, 0.6646], ["O", "4i", 0.0372, 0, 0.7337], ["O", "4i", 0.3033, 0, 0.4278], ["O", "4i", 0.3464, 0, 0.892]], "relaxed_in": "r²SCAN", "starting_structure": "a calculated one from the Open Quantum Materials Database"}, "ground_state": {"method": "r²SCAN", "program": "dft", "energy_above_hull_meV_per_atom": 8, "magnetic_order": "antiferromagnetic"}, "notes_on_the_results": {"notes": ["Every transition is moved up by 2.12 eV, which makes the least direct gap 3.35 eV, as in HSE06. The band gap in HSE06 is 3.31 eV, and without phonons nothing is absorbed between the two.", "The transition across r²SCAN's least direct gap is forbidden or nearly so: its Kane energy 2|p|²/m is under 0.01 eV. The first transition at that point whose mean Kane energy is 1 eV or more lies 2.75 eV higher.", "The polarisations' onsets lie close together: their spread, from where one reaches 1 per μm to where all do, is 0.08 eV.", "Up to 10 eV, the mean ε₂, smoothed, has peaks of 1.0 at 3.8 eV, 8.5 at 6.0 eV and 6.8 at 8.3 eV.", "The shift exceeds the gap that it corrects, so the strength of the absorption near the edge is uncertain. Where that absorption is strong, the index is uncertain too, even at long wavelengths. In a magnet one shift for all transitions is crude, and those within an ion's own shell, which colour many such crystals, are missing.", "The remaining notes are on the crystal's structure and ground state.", "The crystal lies 8 meV per atom above another structure of this formula, one from the Materials Project in space group P-1.", "Without a U, the gap in r²SCAN of a compound with moments on an open d shell can be several times too narrow."]}, "run_times": {"this_property": ["HSE06 single point with band energies (18 atoms, 36 k-points, bands at 4 k-points, spin-polarised): 36 s on 16 vCPUs (AMD EPYC).", "r²SCAN single point with independent-particle optics, 2 runs (18 atoms, 225 k-points, spin-polarised): 38 s (1 k-point for the optics, 43 empty bands) and 7.3 min (67 empty bands) on 16 vCPUs (AMD EPYC).", "Together these used 2.3 vCPU-hours."]}}